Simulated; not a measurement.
{"formula": "Rh2ZnSn", "space_group": "Fm-3m", "property": "optical response and colour of a metal", "method": {"name": "r²SCAN", "program": "dft", "known_error": "In our tests on 21 metals, its reflectance near 633 nm missed the measured one by 4 percentage points in the median, but by 19 to 28 in copper, TiN and AuAl₂, and in an earlier test by 38 in VN."}, "notes": ["The spectrum is that of independent particles, without local fields or spin–orbit coupling. The free electrons' damping isn't calculated, but taken as 0.1 eV. The transitions between bands are smeared by 0.1 eV, and their lifetimes, which would smooth peaks and dips, are left out.", "A reflectance is a flat surface's at normal incidence, and the colour is that of its mirror reflection in daylight. They and ε are means over polarisations. The film is free-standing and has that mean ε, and the sunlight is AM1.5G. The sphere is far smaller than the wavelength, and a value for a range is a mean over photon energy.", "The lowest plasmon is taken as the first energy at which ε₁ rises through zero with an ε₂ under 2, or under 5 if that zero is sharp. The strongest peak of energy loss can lie far higher. Over 8 eV ε₁ often grazes zero, so the plasmon can be many eV wide, and another zero could have counted. Its energy hasn't been tested against measurement."], "structure": {"cell": {"a": 6.206}, "sites": [["Rh", "8c", 0.25, 0.25, 0.25], ["Zn", "4a", 0, 0, 0], ["Sn", "4b", 0.5, 0.5, 0.5]], "relaxed_in": "r²SCAN", "starting_structure": "a calculated one from the Open Quantum Materials Database"}, "values": {"unscreened_plasma_energy_of_free_electrons_eV": 5.1, "lowest_plasmon_eV": 18.33, "interband_onset_eV": null, "reflectance_percent": {"450 nm": 43, "550 nm": 49, "633 nm": 47, "650 nm": 46}, "permittivity_at_633_nm": {"ε1": 3.6, "ε2": 16}, "interband_ε2": {"0.5 eV": 12, "0.75 eV": 21, "1 eV": 19, "1.25 eV": 17, "1.5 eV": 16, "2 eV": 16, "3 eV": 11, "5 eV": 5.9}, "colour_CIELAB": {"L*": 75, "a*": -3, "b*": 6, "C*": 6}, "sunlight_absorbed_by_an_opaque_piece_percent": 47, "daylight_through_a_10_nm_film_percent": 28, "absorption_of_a_small_sphere_in_water_um2_per_um3": {"400 to 700 nm": 17, "700 to 1350 nm": 7.7}, "mean_interband_ε2_from_800_to_2500_nm": 18}, "ground_state": {"method": "r²SCAN", "program": "dft", "energy_above_hull_meV_per_atom": 10, "magnetic_order": "none"}, "notes_on_the_results": {"notes": ["The mean ε₁ first rises through zero at 1.47 eV, but with an ε₂ of 17 that is too damped to count as a plasmon. The lowest zero that is sharp, or has little loss, is the plasmon at 18.33 eV.", "Up to 8 eV, the mean ε₂ of the transitions between bands has local peaks of 21 at 0.8 eV, 11 at 5.4 eV and 11 at 7.0 eV. It is already over 1 at 0.3 eV, the lowest energy that is looked at, so no onset is given. A clear window, in which it stays under 1 just above the plasmon, is looked for only where the plasmon lies under 5 eV.", "Between 0.5 and 5 eV, a small sphere of it in water absorbs with its most prominent peak at 4.01 eV, where its cross-section for each volume is 50 μm² per μm³ and ε is 0.25 + 6.2i. The sphere's plasmon needs ε₁ near −3.5 and a small ε₂."]}, "run_times": {"this_property": ["r²SCAN single point with independent-particle optics (4 atoms, 1,024 k-points, 29 empty bands, k·p interpolation between the k-points): 2.2 min on 4 vCPUs (AMD EPYC)."]}}